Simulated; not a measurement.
{"formula": "Sm3Ni6Ga2", "space_group": "Im-3m", "property": "orbital make-up of the electronic states", "method": {"name": "r²SCAN, with Löwdin's projections of the states", "program": "our DFT code", "known_error": "In our tests on 61 crystals, our DFT code and VASP agreed within 0.05 eV on a centre and 1 point on a share nine times in ten, but another choice of orbitals often changes a share by 10 to 60% of itself, and typically moves a centre by 0.1 eV, or by 0.3 for an early metal's d and 0.7 for a metal's p."}, "notes": ["Our DFT code projects the states on free atoms' orbitals, made orthogonal by Löwdin's method, and our own script averages over energy, so counts and shares are approximate.", "A shell's centre is the mean energy of the middle 80% of its filled states, over all its element's atoms, and its marks are the means around their 10% and 90% points. Its count includes its share of the bonds, so a formally empty shell has one too.", "Energies are from the Fermi level, and states are counted down to −12 eV, or −17 for Sm 5d, Ga 4s and Ga 4p. A shell may have gaps between its marks, so its centre is a mean and needn't be a level. Weight in a distant band can pull a mark far out, and the centre too.", "Densities of states are of both spins, and are converged to about 5%, except beside narrow peaks and in dips. Those at the Fermi level are averaged over about 0.1 eV, so beside a steep edge they take in its tail.", "The rest of the states lies in shells that aren't named, such as most elements' outer s, or in no orbital, as between the atoms. Most metals' empty p shells aren't projected on, so their neighbours' counts and shares take in part of that weight.", "The d shell of Sm is wide enough to take in part of the neighbours' states, so its weight in the filled states and at the Fermi level can be too high.", "The remaining notes are on the crystal's structure and ground state.", "Sm is calculated as trivalent, with its 4f electrons held in the core, so their moment and levels are left out. Its PAW file is pslibrary's, regenerated with an added f projector that was set by agreement with VASP."], "structure": {"cell": {"a": 8.925}, "sites": [["Sm", "12e", 0.2919, 0, 0], ["Ni", "24h", 0, 0.3352, 0.3352], ["Ga", "8c", 0.25, 0.25, 0.25]], "relaxed_in": "r²SCAN", "starting_structure": "a measured one from the Crystallography Open Database"}, "values": {"filled_shells": {"Sm 5d": {"electrons_per_atom": 2.4, "centre_eV": -2.45, "lower_mark_eV": -5.6, "upper_mark_eV": -0.4}, "Ni 3d": {"electrons_per_atom": 8.9, "centre_eV": -2.0, "lower_mark_eV": -3.2, "upper_mark_eV": -1.0}, "Ga 4s": {"electrons_per_atom": 1.2, "centre_eV": -7.28, "lower_mark_eV": -8.4, "upper_mark_eV": -3.1}, "Ga 4p": {"electrons_per_atom": 2.4, "centre_eV": -3.14, "lower_mark_eV": -5.2, "upper_mark_eV": -0.6}}, "states_at_the_fermi_level_per_eV_per_atom": 0.72, "mean_states_per_eV_per_atom_in_ranges_from_the_fermi_level": {"−1.5 to 0 eV": 1.28, "−0.3 to 0 eV": 0.46, "0 to 0.3 eV": 0.59, "0 to 1.5 eV": 0.59}, "shares_at_the_fermi_level_percent": {"Ni 3d": 36, "Sm 5d": 33, "Ga 4p": 20, "Ga 4s": 1, "the rest": 10}, "states_at_the_fermi_level_per_eV_per_atom_of_its_element": {"Sm 5d": 0.87, "Ni 3d": 0.48, "Ga 4s": 0.037, "Ga 4p": 0.78}}, "ground_state": {"method": "r²SCAN", "program": "our DFT code", "energy_above_hull_meV_per_atom": 1, "magnetic_order_without_4f_moments": "none"}, "notes_on_the_results": {"notes": ["Within 1.5 eV of the Fermi level the density of states, per eV and atom and averaged over about 0.1 eV, is highest (3.06) at −1.30 eV. Within 1.5 eV of the Fermi level it is lowest (0.20) at +1.20 eV."]}, "run_times": {"this_property": ["Our DFT code, r²SCAN single point with density of states (22 atoms, 6×6×6 k-mesh, 11×11×11 k-mesh for the density of states): 43 s on 16 vCPUs (AMD EPYC)."]}}